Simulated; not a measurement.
{"material": "ScNi on H-terminated diamond(001)", "family": "contacts to diamond", "design": {"semiconductor": "diamond", "face": "(001)", "contact": "ScNi", "termination": "H"}, "name": "ScNi on H-terminated diamond(001)", "semiconductor": "diamond", "semiconductor_face": "(001)", "contact": "ScNi", "contact_structure": "relaxed from COD 1523178", "contact_space_group": "Pm-3m", "spin": "none, so any magnetic order is left out", "terminating_element": "H", "segregated_element": null, "method": "Periodic cells of alternating semiconductor and contact, each with two interfaces and its own orientation of the contact, which takes the strain. The learned potential PET-MAD chose each cell's endings and arrangement. Our DFT code then relaxed all but the semiconductor's middle in r²SCAN (PAW, 480 eV). A barrier joins r²SCAN's Fermi level to the bulk's HSE06 band edges through the electrostatic potential in that middle, with spin–orbit coupling in the valence edge. It and the interface energy are means of the cell's two interfaces. The interface energy is against the bulk semiconductor and the strained contact, whose strain energy is the learned potential's, at the chemical potentials given, which are in the middle of any range that is left free, and against the pure element for any added atoms. That with no reservoir has each cell at the potentials that favour it least, of those that the two crystals allow. A relaxation has settled once its forces are under 0.12 eV/Å and the next step promises under 0.03 eV, or once they are under 0.35 eV/Å and two steps have gained under 0.03 eV.", "check_against_measurements": {"summary": "This method failed its comparison with measurements on such contacts. Against published hole barriers of 38 contacts on bare or terminated diamond, it was 0.62 eV off (root mean square), and 0.31 eV too high on average. The difference between two contacts or terminations was 0.66 eV off, which ties with the 0.67 eV of predicting none. Compounds and interface energies are unchecked. That comparison came before terminated faces were made to keep their order, and a rerun of most of those cases was no better. The calculated gap is 5.30 eV, against a measured 5.47 (as quoted by Baumann and Nemanich, Journal of Applied Physics 83, 2072, 1998). So these values are this method's, and aren't known to be a real contact's.", "properties": {}}, "notes": ["with one cell, the barrier is that of the arrangement found, and another search could give a different one", "every interface is clean and at 0 K; the search lets the outer 3 to 4 Å of each crystal mix, which for a reactive metal can take up most or all of the contact, as that may be only 11 Å thick", "the search is short and can miss the lowest arrangement, and the barriers have no image lowering or band bending", "the k-mesh is shifted to leave out the zone's centre, so states at a band's very edge aren't sampled; a negative barrier means that the Fermi level lies in the band, and its size is rough", "VASP supplied the band edges' small steps from the k-mesh to the true extrema, and the spin–orbit shift", "each face has one terminating atom for each of its outer atoms, and the search favoured arrangements that keep that layer on it under the contact"], "electron_barrier_eV": 3.65, "hole_barrier_eV": 1.64, "hse06_band_gap_eV": 5.3, "interface_energy_J_per_m2": 1.56, "interface_energy_with_no_reservoir_J_per_m2": 1.79, "values_are": "means over the cells", "cells_without_a_result": 0, "barrier_standard_error_eV": 0.14, "barrier_standard_error_is": "from the 0.14 eV by which such a contact's cells usually scatter", "chemical_potentials_against_the_elements_eV": {"C": 0.0, "Sc": -0.49, "Ni": -0.49}, "cells": [{"contact_face": "(100)", "contact_strains_percent": [1.2, 1.2], "area_angstrom2": 50.7, "formula": "C184H16Ni20Sc23", "electron_barrier_eV": 3.65, "hole_barrier_eV": 1.64, "interface_energy_J_per_m2": 1.56, "k_mesh": [4, 4, 1], "largest_force_eV_per_angstrom": 0.197, "relaxation_settled": true, "thickest_mixed_layer_angstrom": 0.0, "contact_atoms": 43, "contact_atoms_over_3.6_angstrom_from_the_semiconductors": 43, "structure_from_the_learned_potential": {"lattice_angstrom": [[5.035, 5.035, 0.0], [-5.035, 5.035, 0.0], [1.683, -1.796, 38.969]], "species": ["Sc", "Sc", "Sc", "Sc", "Sc", "Ni", "Ni", "Ni", "Ni", "Ni", "Sc", "Sc", "Sc", "Sc", "H", "H", "H", "H", "H", "H", "H", "H", "C", "C", "C", "C", "C", "C", "C", "C", "C", "C", "C", "C", "C", "C", "C", "C", "C", "C", "C", "C", "C", "C", "C", "C", "C", "C", "C", "C", "C", "C", "C", "C", "C", "C", "C", "C", "C", "C", "C", "C", "C", "C", "C", "C", "C", "C", "C", "C", "C", "C", "C", "C", "C", "C", "C", "C", "C", "C", "C", "C", "C", "C", "C", "C", "C", "C", "C", "C", "C", "C", "C", "C", "C", "C", "C", "C", "C", "C", "C", "C", "C", "C", "C", "C", "C", "C", "C", "C", "C", "C", "C", "C", "C", "C", "C", "C", "C", "C", "C", "C", "C", "C", "C", "C", "C", "C", "C", "C", "C", "C", "C", "C", "C", "C", "C", "C", "C", "C", "C", "C", "C", "C", "C", "C", "C", "C", "C", "C", "C", "C", "C", "C", "C", "C", "C", "C", "C", "C", "C", "C", "C", "C", "C", "C", "C", "C", "C", "C", "C", "C", "C", "C", "C", "C", "C", "C", "C", "C", "C", "C", "C", "C", "C", "C", "C", "C", "C", "C", "C", "C", "C", "C", "C", "C", "C", "C", "C", "C", "C", "C", "C", "C", "C", "C", "H", "H", "H", "H", "H", "H", "H", "H", "Sc", "Sc", "Sc", "Sc", "Ni", "Ni", "Ni", "Ni", "Ni", "Sc", "Sc", "Sc", "Sc", "Sc", "Ni", "Ni", "Ni", "Ni", "Ni", "Sc", "Sc", "Sc", "Sc", "Sc", "Ni", "Ni", "Ni", "Ni", "Ni"], "cartesian_positions_angstrom": [[-0.816, 5.327, -16.46], [2.15, 4.164, -16.453], [0.376, 8.291, -16.457], [3.348, 7.136, -16.54], [-3.777, 6.231, -15.767], [-1.456, 7.437, -14.908], [3.987, 5.01, -14.924], [0.056, 3.531, -14.886], [-2.561, 3.892, -14.892], [1.255, 6.225, -14.654], [-1.106, 5.452, -13.445], [0.474, 8.571, -13.445], [2.058, 3.873, -13.441], [-1.422, 1.971, -13.488], [-0.006, 3.789, -10.711], [-2.519, 3.795, -10.72], [0.016, 1.238, -10.707], [2.524, 3.767, -10.705], [0.008, 6.297, -10.729], [-2.524, 6.293, -10.715], [-0.004, 8.807, -10.717], [2.505, 6.284, -10.714], [-0.004, 4.233, -9.704], [-2.518, 4.231, -9.709], [0.005, 0.802, -9.699], [2.515, 4.232, -9.704], [-2.518, 5.843, -9.712], [0.002, 9.26, -9.712], [-0.001, 5.848, -9.721], [2.52, 5.846, -9.703], [1.256, 3.869, -8.908], [3.779, 6.204, -8.903], [3.778, 3.871, -8.907], [-3.777, 3.872, -8.908], [-1.262, 3.87, -8.905], [-3.771, 6.206, -8.903], [1.254, 6.203, -8.909], [-1.258, 6.205, -8.909], [-1.258, 7.556, -8.096], [-1.261, 2.519, -8.094], [1.253, 7.554, -8.097], [1.261, 2.522, -8.094], [1.258, 5.036, -7.918], [-3.777, 5.038, -7.916], [3.778, 5.037, -7.912], [-1.258, 5.039, -7.915], [-0.003, 7.554, -7.165], [-0.001, 2.519, -7.172], [2.515, 7.555, -7.17], [-2.516, 7.552, -7.168], [0.002, 10.074, -7.061], [0.0, 5.036, -7.062], [-2.518, 5.039, -7.066], [2.515, 5.037, -7.064], [0.004, 8.799, -6.226], [-0.006, 6.31, -6.225], [-0.004, 1.278, -6.227], [-2.515, 3.766, -6.228], [2.52, 3.763, -6.228], [0.004, 3.761, -6.228], [2.512, 6.31, -6.228], [-2.522, 6.31, -6.229], [1.263, 8.799, -5.337], [-1.258, 8.8, -5.339], [-1.254, 3.764, -5.34], [1.254, 6.311, -5.339], [-1.266, 6.311, -5.34], [1.262, 3.764, -5.339], [1.257, 1.275, -5.341], [-1.264, 1.275, -5.339], [3.776, 5.038, -4.453], [1.258, 5.037, -4.455], [-1.258, 5.039, -4.456], [-3.776, 5.039, -4.455], [1.259, 7.555, -4.442], [-1.258, 7.555, -4.443], [-1.259, 2.52, -4.444], [1.259, 2.519, -4.444], [0.0, 0.0, -3.561], [0.0, 2.518, -3.561], [-2.518, 2.518, -3.561], [-2.518, 5.036, -3.561], [2.518, 2.518, -3.561], [2.518, 5.036, -3.561], [0.0, 5.036, -3.561], [0.0, 7.553, -3.561], [0.0, 1.259, -2.67], [0.0, 3.777, -2.67], [-2.518, 3.777, -2.67], [-2.518, 6.294, -2.67], [2.518, 3.777, -2.67], [2.518, 6.294, -2.67], [0.0, 6.294, -2.67], [0.0, 8.812, -2.67], [-3.777, 3.777, -1.78], [1.259, 1.259, -1.78], [-1.259, 1.259, -1.78], [-1.259, 3.777, -1.78], [-1.259, 6.294, -1.78], [3.777, 3.777, -1.78], [1.259, 3.777, -1.78], [1.259, 6.294, -1.78], [-3.777, 5.036, -0.89], [1.259, 2.518, -0.89], [-1.259, 2.518, -0.89], [-1.259, 5.036, -0.89], [-1.259, 7.553, -0.89], [3.777, 5.036, -0.89], [1.259, 5.036, -0.89], [1.259, 7.553, -0.89], [-2.518, 2.518, 0.0], [-2.518, 5.036, 0.0], [0.0, 0.0, 0.0], [0.0, 2.518, 0.0], [0.0, 5.036, 0.0], [0.0, 7.553, 0.0], [2.518, 2.518, 0.0], [2.518, 5.036, 0.0], [-2.518, 3.777, 0.89], [-2.518, 6.294, 0.89], [0.0, 1.259, 0.89], [0.0, 3.777, 0.89], [0.0, 6.294, 0.89], [0.0, 8.812, 0.89], [2.518, 3.777, 0.89], [2.518, 6.294, 0.89], [-1.259, 1.259, 1.78], [-1.259, 3.777, 1.78], [-3.777, 3.777, 1.78], [1.259, 1.259, 1.78], [1.259, 3.777, 1.78], [1.259, 6.294, 1.78], [-1.259, 6.294, 1.78], [3.777, 3.777, 1.78], [-1.259, 2.518, 2.67], [-1.259, 5.036, 2.67], [-3.777, 5.036, 2.67], [1.259, 2.518, 2.67], [1.259, 5.036, 2.67], [1.259, 7.553, 2.67], [-1.259, 7.553, 2.67], [3.777, 5.036, 2.67], [0.0, 0.0, 3.561], [0.0, 2.518, 3.561], [-2.518, 2.518, 3.561], [-2.518, 5.036, 3.561], [2.518, 2.518, 3.561], [2.518, 5.036, 3.561], [0.0, 5.036, 3.561], [0.0, 7.553, 3.561], [2.517, 3.774, 4.446], [-2.52, 3.777, 4.44], [2.517, 6.295, 4.445], [-2.514, 6.295, 4.445], [0.0, 6.294, 4.458], [0.0, 1.258, 4.454], [-0.001, 3.777, 4.452], [-0.0, 8.813, 4.456], [-1.273, 6.295, 5.342], [1.27, 3.776, 5.336], [-3.761, 6.292, 5.339], [3.762, 3.776, 5.339], [1.274, 6.294, 5.341], [-1.274, 3.776, 5.337], [-3.761, 3.775, 5.338], [3.762, 6.294, 5.339], [-1.274, 7.554, 6.229], [1.272, 5.033, 6.227], [1.271, 2.519, 6.226], [1.271, 7.552, 6.229], [-1.277, 5.035, 6.229], [3.76, 5.034, 6.226], [-1.277, 2.517, 6.227], [-3.762, 5.033, 6.229], [-0.004, 2.518, 7.063], [-0.002, 5.038, 7.064], [5.033, 5.035, 7.063], [-0.002, 7.553, 7.064], [-2.52, 7.552, 7.168], [2.518, 5.032, 7.168], [2.517, 7.552, 7.168], [-2.519, 5.036, 7.172], [-0.002, 1.259, 7.914], [-0.002, 3.778, 7.916], [-0.003, 8.812, 7.915], [-0.002, 6.296, 7.917], [-2.521, 3.776, 8.094], [-2.522, 6.295, 8.097], [2.516, 6.292, 8.089], [2.516, 3.774, 8.095], [1.162, 8.815, 8.902], [-1.171, 1.258, 8.903], [-1.17, 3.777, 8.908], [-1.172, 6.294, 8.907], [1.165, 6.293, 8.904], [1.162, 1.262, 8.903], [-1.171, 8.815, 8.907], [1.165, 3.781, 8.906], [0.807, 7.554, 9.705], [-0.812, 2.517, 9.708], [-0.808, 7.554, 9.706], [-4.235, 5.038, 9.702], [-0.807, 5.036, 9.708], [0.803, 5.037, 9.712], [0.801, 2.522, 9.706], [4.225, 5.037, 9.709], [1.249, 7.558, 10.713], [-1.278, 7.553, 10.706], [-3.804, 5.043, 10.713], [-1.261, 2.526, 10.713], [1.26, 2.524, 10.71], [-1.24, 5.036, 10.721], [1.234, 5.034, 10.726], [3.785, 5.039, 10.716], [0.727, 3.09, 13.435], [-0.87, 7.782, 13.44], [-2.44, 4.675, 13.482], [2.291, 6.219, 13.453], [-0.068, 5.435, 14.665], [1.131, 8.141, 14.886], [-1.28, 2.752, 14.886], [-2.8, 6.657, 14.927], [2.652, 4.225, 14.91], [-0.073, 0.406, 15.78], [0.818, 3.38, 16.454], [-0.959, 7.498, 16.455], [2.007, 6.344, 16.459], [-2.157, 4.529, 16.543], [-1.153, 2.49, 17.98], [2.921, 4.364, 17.918], [-3.06, 6.519, 17.955], [1.009, 8.408, 17.982], [-0.109, 5.435, 18.07], [1.961, 6.437, 19.486], [0.912, 3.438, 19.483], [-0.058, 0.397, 19.229], [-1.084, 7.453, 19.486], [-2.106, 4.439, 19.75], [-1.008, 2.346, 20.992], [2.978, 4.442, 20.903], [-3.178, 6.504, 20.99], [0.887, 8.388, 21.015], [-0.05, 5.513, 21.053]]}, "structure_relaxed_in_r2scan": {"lattice_angstrom": [[5.035, 5.035, 0.0], [-5.035, 5.035, 0.0], [1.752, -1.801, 39.77]], "species": ["Sc", "Sc", "Sc", "Sc", "Sc", "Ni", "Ni", "Ni", "Ni", "Ni", "Sc", "Sc", "Sc", "Sc", "H", "H", "H", "H", "H", "H", "H", "H", "C", "C", "C", "C", "C", "C", "C", "C", "C", "C", "C", "C", "C", "C", "C", "C", "C", "C", "C", "C", "C", "C", "C", "C", "C", "C", "C", "C", "C", "C", "C", "C", "C", "C", "C", "C", "C", "C", "C", "C", "C", "C", "C", "C", "C", "C", "C", "C", "C", "C", "C", "C", "C", "C", "C", "C", "C", "C", "C", "C", "C", "C", "C", "C", "C", "C", "C", "C", "C", "C", "C", "C", "C", "C", "C", "C", "C", "C", "C", "C", "C", "C", "C", "C", "C", "C", "C", "C", "C", "C", "C", "C", "C", "C", "C", "C", "C", "C", "C", "C", "C", "C", "C", "C", "C", "C", "C", "C", "C", "C", "C", "C", "C", "C", "C", "C", "C", "C", "C", "C", "C", "C", "C", "C", "C", "C", "C", "C", "C", "C", "C", "C", "C", "C", "C", "C", "C", "C", "C", "C", "C", "C", "C", "C", "C", "C", "C", "C", "C", "C", "C", "C", "C", "C", "C", "C", "C", "C", "C", "C", "C", "C", "C", "C", "C", "C", "C", "C", "C", "C", "C", "C", "C", "C", "C", "C", "C", "C", "C", "C", "C", "C", "C", "C", "H", "H", "H", "H", "H", "H", "H", "H", "Sc", "Sc", "Sc", "Sc", "Ni", "Ni", "Ni", "Ni", "Ni", "Sc", "Sc", "Sc", "Sc", "Sc", "Ni", "Ni", "Ni", "Ni", "Ni", "Sc", "Sc", "Sc", "Sc", "Sc", "Ni", "Ni", "Ni", "Ni", "Ni"], "cartesian_positions_angstrom": [[-0.843, 5.32, -16.959], [2.123, 4.183, -16.944], [0.301, 8.294, -16.949], [3.281, 7.149, -17.007], [-3.816, 6.235, -16.32], [-1.498, 7.449, -15.369], [3.932, 5.022, -15.372], [0.007, 3.517, -15.382], [-2.603, 3.9, -15.387], [1.22, 6.237, -15.21], [-1.098, 5.43, -13.963], [0.427, 8.544, -13.951], [2.017, 3.93, -13.947], [-1.506, 1.999, -13.965], [-0.003, 3.796, -10.734], [-2.516, 3.803, -10.735], [-0.001, 1.24, -10.726], [2.516, 3.804, -10.733], [-0.002, 6.26, -10.734], [-2.519, 6.271, -10.729], [0.003, 8.832, -10.732], [2.505, 6.269, -10.728], [-0.001, 4.223, -9.723], [-2.517, 4.226, -9.723], [0.002, 0.811, -9.718], [2.517, 4.225, -9.718], [-2.519, 5.843, -9.72], [0.003, 9.263, -9.722], [-0.005, 5.842, -9.72], [2.517, 5.845, -9.717], [1.257, 3.868, -8.911], [3.778, 6.204, -8.911], [3.781, 3.868, -8.911], [-3.776, 3.866, -8.913], [-1.261, 3.864, -8.913], [-3.776, 6.206, -8.908], [1.254, 6.202, -8.913], [-1.261, 6.206, -8.911], [-1.26, 7.556, -8.102], [-1.256, 2.518, -8.104], [1.261, 7.553, -8.105], [1.259, 2.521, -8.1], [1.255, 5.036, -7.918], [-3.776, 5.034, -7.918], [3.778, 5.036, -7.917], [-1.258, 5.033, -7.92], [0.002, 7.553, -7.18], [-0.001, 2.518, -7.176], [2.519, 7.554, -7.178], [-2.517, 7.553, -7.175], [0.001, 10.071, -7.064], [-0.002, 5.038, -7.066], [-2.517, 5.035, -7.069], [2.516, 5.036, -7.07], [-0.002, 8.796, -6.231], [0.004, 6.311, -6.23], [0.003, 1.274, -6.228], [-2.519, 3.763, -6.231], [2.516, 3.765, -6.23], [-0.004, 3.764, -6.231], [2.521, 6.308, -6.229], [-2.514, 6.307, -6.229], [1.256, 8.796, -5.34], [-1.261, 8.797, -5.339], [-1.262, 3.76, -5.34], [1.261, 6.309, -5.338], [-1.254, 6.308, -5.338], [1.256, 3.761, -5.342], [1.262, 1.273, -5.34], [-1.256, 1.273, -5.339], [3.777, 5.036, -4.456], [1.26, 5.033, -4.456], [-1.259, 5.032, -4.454], [-3.777, 5.036, -4.455], [1.259, 7.553, -4.442], [-1.258, 7.553, -4.442], [-1.26, 2.516, -4.444], [1.26, 2.518, -4.444], [0.0, 0.0, -3.561], [0.0, 2.518, -3.561], [-2.518, 2.518, -3.561], [-2.518, 5.036, -3.561], [2.518, 2.518, -3.561], [2.518, 5.036, -3.561], [0.0, 5.036, -3.561], [0.0, 7.553, -3.561], [0.0, 1.259, -2.67], [0.0, 3.777, -2.67], [-2.518, 3.777, -2.67], [-2.518, 6.294, -2.67], [2.518, 3.777, -2.67], [2.518, 6.294, -2.67], [0.0, 6.294, -2.67], [0.0, 8.812, -2.67], [-3.777, 3.777, -1.78], [1.259, 1.259, -1.78], [-1.259, 1.259, -1.78], [-1.259, 3.777, -1.78], [-1.259, 6.294, -1.78], [3.777, 3.777, -1.78], [1.259, 3.777, -1.78], [1.259, 6.294, -1.78], [-3.777, 5.036, -0.89], [1.259, 2.518, -0.89], [-1.259, 2.518, -0.89], [-1.259, 5.036, -0.89], [-1.259, 7.553, -0.89], [3.777, 5.036, -0.89], [1.259, 5.036, -0.89], [1.259, 7.553, -0.89], [-2.518, 2.518, 0.0], [-2.518, 5.036, 0.0], [0.0, 0.0, 0.0], [0.0, 2.518, 0.0], [0.0, 5.036, 0.0], [0.0, 7.553, 0.0], [2.518, 2.518, 0.0], [2.518, 5.036, 0.0], [-2.518, 3.777, 0.89], [-2.518, 6.294, 0.89], [0.0, 1.259, 0.89], [0.0, 3.777, 0.89], [0.0, 6.294, 0.89], [0.0, 8.812, 0.89], [2.518, 3.777, 0.89], [2.518, 6.294, 0.89], [-1.259, 1.259, 1.78], [-1.259, 3.777, 1.78], [-3.777, 3.777, 1.78], [1.259, 1.259, 1.78], [1.259, 3.777, 1.78], [1.259, 6.294, 1.78], [-1.259, 6.294, 1.78], [3.777, 3.777, 1.78], [-1.259, 2.518, 2.67], [-1.259, 5.036, 2.67], [-3.777, 5.036, 2.67], [1.259, 2.518, 2.67], [1.259, 5.036, 2.67], [1.259, 7.553, 2.67], [-1.259, 7.553, 2.67], [3.777, 5.036, 2.67], [0.0, 0.0, 3.561], [0.0, 2.518, 3.561], [-2.518, 2.518, 3.561], [-2.518, 5.036, 3.561], [2.518, 2.518, 3.561], [2.518, 5.036, 3.561], [0.0, 5.036, 3.561], [0.0, 7.553, 3.561], [2.518, 3.776, 4.446], [-2.517, 3.777, 4.447], [2.518, 6.294, 4.444], [-2.52, 6.295, 4.443], [-0.002, 6.294, 4.455], [-0.002, 1.259, 4.456], [-0.002, 3.777, 4.456], [-0.0, 8.812, 4.456], [-1.276, 6.295, 5.338], [1.272, 3.778, 5.342], [-3.763, 6.294, 5.339], [3.763, 3.777, 5.341], [1.273, 6.296, 5.336], [-1.274, 3.778, 5.344], [-3.763, 3.777, 5.341], [3.761, 6.295, 5.34], [-1.276, 7.553, 6.23], [1.27, 5.04, 6.228], [1.269, 2.517, 6.23], [1.274, 7.552, 6.23], [-1.274, 5.039, 6.231], [3.759, 5.037, 6.23], [-1.276, 2.517, 6.232], [-3.764, 5.037, 6.232], [-0.002, 2.515, 7.069], [-0.002, 5.038, 7.07], [5.032, 5.035, 7.069], [-0.0, 7.552, 7.067], [-2.521, 7.553, 7.178], [2.514, 5.038, 7.177], [2.516, 7.554, 7.183], [-2.518, 5.038, 7.179], [-0.003, 1.258, 7.922], [-0.002, 3.776, 7.916], [-0.001, 8.811, 7.919], [0.0, 6.296, 7.923], [-2.517, 3.78, 8.104], [-2.521, 6.296, 8.106], [2.516, 6.293, 8.108], [2.513, 3.779, 8.102], [1.17, 8.813, 8.909], [-1.172, 1.257, 8.916], [-1.169, 3.776, 8.912], [-1.171, 6.293, 8.916], [1.169, 6.291, 8.916], [1.167, 1.256, 8.914], [-1.172, 8.817, 8.909], [1.164, 3.773, 8.91], [0.807, 7.554, 9.719], [-0.812, 2.518, 9.723], [-0.814, 7.559, 9.719], [-4.228, 5.031, 9.723], [-0.813, 5.032, 9.724], [0.804, 5.031, 9.722], [0.807, 2.516, 9.725], [4.225, 5.036, 9.722], [1.233, 7.555, 10.732], [-1.248, 7.557, 10.73], [-3.805, 5.035, 10.735], [-1.246, 2.52, 10.731], [1.238, 2.51, 10.737], [-1.227, 5.038, 10.74], [1.216, 5.035, 10.74], [3.8, 5.036, 10.732], [0.707, 3.138, 13.793], [-0.889, 7.728, 13.799], [-2.408, 4.633, 13.826], [2.232, 6.249, 13.815], [-0.09, 5.432, 15.045], [1.119, 8.155, 15.235], [-1.297, 2.735, 15.232], [-2.81, 6.65, 15.218], [2.636, 4.222, 15.212], [-0.088, 0.4, 16.182], [0.835, 3.381, 16.787], [-0.997, 7.482, 16.786], [1.973, 6.352, 16.8], [-2.144, 4.517, 16.854], [-1.126, 2.452, 18.274], [2.959, 4.391, 18.228], [-3.077, 6.486, 18.275], [0.973, 8.44, 18.268], [-0.105, 5.422, 18.371], [1.953, 6.44, 19.806], [0.935, 3.429, 19.8], [-0.059, 0.402, 19.592], [-1.077, 7.45, 19.804], [-2.088, 4.426, 20.025], [-1.015, 2.37, 21.323], [2.991, 4.446, 21.237], [-3.126, 6.466, 21.33], [0.916, 8.414, 21.321], [-0.065, 5.481, 21.371]]}}], "notes_on_the_results": {"notes": ["the search could add or remove atoms at the chemical potentials given, as if from a reservoir, and the interface energy includes what that gained; had the two crystals been their only source, with pure elements left over, the same cells would give 1.79 J/m², or less if those elements reacted in turn"]}, "run_times": ["structure search with the learned potential PET-MAD (243 atoms): 1,487 s on 16 vCPUs (AMD EPYC).", "r²SCAN relaxation in our DFT code (243 atoms): 938 s on 16 vCPUs (Intel Xeon).", "r²SCAN single point in our DFT code (243 atoms): 1,675 s on 16 vCPUs (Intel Xeon)."]}